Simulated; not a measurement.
{"formula": "YZrPd4Al2", "space_group": "P-6m2", "property": "relaxed structure and formation energy", "method": {"name": "r²SCAN", "program": "dft", "known_error": "On alloys and other crystals with few anions or none in our tests, it missed measured formation enthalpies by 0.05 eV per atom and volumes by 1.5% on average. Its competing phases and elements may have used any of our builds. Put on one zero, their energies agreed within 0.13 meV per atom in nine of ten, but about one magnetic run in fifty ended in another state."}, "notes": ["A learned potential took the relaxation's first steps, and DFT finished it. No distortion of lower symmetry was looked for, except any that an order of spins or orbitals brings, so the crystal may be unstable against one.", "The hull is built from a list of measured and predicted phases of these elements, in the same method. Most of those were relaxed by a learned potential and then loosely by DFT, which in a few left the potential's cell as it was.", "In our tests the cohesive energies of 22 transition metals missed by 0.4 eV per atom on average, and a compound carries its elements' errors in proportion.", "The states at the Fermi level are averaged over about 0.1 eV.", "A label such as Pd1 counts that element's sites, in the structure's order.", "Our list of phases has no other structure of this formula, so none was compared."], "values": {"formation_energy_eV_per_atom": -0.899, "energy_above_hull_meV_per_atom": 9, "cohesive_energy_eV_per_atom": 5.07, "band_gap_eV": 0.0, "states_at_fermi_level_per_eV_per_atom": 0.62, "unenhanced_sommerfeld_coefficient_mJ_per_K2_per_mol_of_atoms": 1.46, "density_g_per_cm3": 7.65, "volume_Å3_per_atom": 17.89, "magnetic_order": "none", "dimensions_of_bonding": 3, "is_polar": false, "nearest_neighbours_Å": {"Pd–Al": 2.59, "Zr–Pd": 2.86, "Y–Pd": 2.95}, "neighbours": {"Y": "8 Pd (6 at 2.95 and 2 at 3.04 Å) and 6 Al at 3.41 Å", "Zr": "8 Pd (6 at 2.86 and 2 at 2.87 Å) and 6 Al at 3.27 Å", "Pd1": "3 Al at 2.59 Å, 4 Pd (1 at 2.81 and 3 at 2.88 Å), 3 Zr at 2.86 Å and 1 Y at 3.04 Å", "Pd2": "3 Al at 2.60 Å, 1 Zr at 2.87 Å, 4 Pd (3 at 2.88 and 1 at 3.17 Å) and 3 Y at 2.95 Å", "Al": "6 Pd (3 at 2.59 and 3 at 2.60 Å), 3 Zr at 3.27 Å and 3 Y at 3.41 Å"}, "lowest_mixture_of_other_formulas": [{"formula": "YPd2Al", "space_group": "P6_3/mmc", "share_of_atoms": 0.5, "formation_energy_eV_per_atom": -0.962, "structure_is_from": "the Materials Project"}, {"formula": "Pd2ZrAl", "space_group": "P6_3/mmc", "share_of_atoms": 0.5, "formation_energy_eV_per_atom": -0.855, "structure_is_from": "OQMD"}], "energy_above_that_mixture_meV_per_atom": 9}, "structure": {"cell": {"a": 4.31, "c": 8.897}, "sites": [["Y", "1a", 0, 0, 0], ["Zr", "1d", "1/3", "2/3", 0.5], ["Pd", "2g", 0, 0, 0.342], ["Pd", "2h", "1/3", "2/3", 0.178], ["Al", "2i", "2/3", "1/3", 0.2619]], "relaxed_in": "r²SCAN", "before_relaxation": {"source": "a calculated one from the Open Quantum Materials Database", "space_group": "P-6m2", "cell": {"a": 4.333, "c": 8.922}, "sites": [["Y", "1a", 0, 0, 0], ["Zr", "1d", "1/3", "2/3", 0.5], ["Pd", "2g", 0, 0, 0.342], ["Pd", "2h", "1/3", "2/3", 0.1767], ["Al", "2i", "2/3", "1/3", 0.2609]]}}, "notes_on_the_results": {"notes": ["The formation energy is relative to hcp Y (ferromagnetic in r²SCAN, unlike the real metal; the moments lower that metal by about 40 meV per Y atom), ω-Zr (lower in r²SCAN than its usual form), fcc Pd (ferromagnetic in r²SCAN, unlike the real metal; the moments lower that metal by about 10 meV per Pd atom) and fcc Al.", "No lower state came from starting with parallel or opposed spins."]}, "run_times": {"relaxation_and_ground_state": ["The learned potential PET-MAD, first guess at the structure, which DFT may not use (8 atoms): 11 s on 4 vCPUs (AMD EPYC).", "r²SCAN single point, 7 runs: from 8 s (8 atoms, 256 k-points, light settings) to 32 s (16 atoms, 128 k-points, spin-polarised, light settings) on 4 vCPUs (AMD EPYC), summing to 2.1 min.", "r²SCAN single point, 2 runs (16 atoms, 128 k-points, spin-polarised, light settings): 15 to 20 s each on 16 vCPUs (AMD EPYC).", "r²SCAN relaxation (8 atoms, 405 k-points, 5 steps): 20 s on 4 vCPUs (AMD EPYC).", "r²SCAN relaxation (8 atoms, 864 k-points, 4 steps): 12 s on 16 vCPUs (AMD EPYC).", "r²SCAN single point with band energies (8 atoms, 405 k-points, bands at 147 k-points): 26 s on 4 vCPUs (AMD EPYC).", "Together these used 25 vCPU-minutes."]}}